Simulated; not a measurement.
{"material": "amorphous SiO₂/largely crystalline HfO₂ with an oxide layer of 75% U and 25% Be", "family": "dipole layers between amorphous silica and largely crystalline hafnia", "design": {"dopant": "Be", "codopant": "U", "share": 75}, "added_cations_1e14_per_cm2": {"Be": 1.81, "U": 5.44}, "method": "Learned potentials made this structure. NEP89 quenched the two films, and PET-MAD relaxed them, and then, with every mass set to 25 u, melted the middle of the stack at 5000 K, held it at 3200 K for 4.5 ps, cooled it to 1400 K in 9 ps and then to 100 K, and relaxed it. r²SCAN at 500 eV (PAW, Γ point, dipole correction) then relaxed it for up to 12 steps, towards 0.12 eV/Å. Atoms tagged 0 stayed where the potentials put them, and those tagged 2 moved as one body. The undoped stacks' and crystalline oxides' values were calculated beforehand in the DFT code, with the same PAW files. A threshold shift is the vacuum step of a blank, which is the same stack with a layer of HfO₂, less this stack's.", "check_against_measurements": "This method missed its check: for six elements, differences between mean shifts were 0.32 V off, where 0.25 was allowed and predicting no change gives 0.44. That supports a large change's direction, and not its size. The other quantities are unchecked. No measured shift was compared for Be. No measured shift was compared for U.", "limits": "There is no silicon channel, gate metal or fixed charge, and the layer was put at the interface by hand. The potentials have no explicit long-range electrostatics. PET-MAD's energies favour large dipoles more than r²SCAN's do, so it probably exaggerates differences between layers. The slab's free faces can set its gap. The melt's height is fixed by an assumed volume for each oxide, which the added thickness mostly repeats.", "note": "This is one small glass. Its step scatters from glass to glass by 0.6 to 1.2 V, depending on the layer, so only the mean of many is a prediction. A state's shares are as the DFT code divides it among the atoms, and another division would give other shares.", "zero_of_the_shifts": "The blank only adds HfO₂ to HfO₂, which should shift nothing, yet its vacuum step lies 0.26 ± 0.05 V from that of the stack with no layer, for an unknown cause. So the zero of these shifts is unsure by about that much, and those from the blank were mostly more negative than the measured ones. This layer's mean shift is negative from the blank and positive from the stack with no layer, so the calculation doesn't show which way it moves a threshold.", "threshold_shift_of_all_cells_V": {"mean": -0.044, "standard_error": 0.062, "cells": 123, "mean_from_the_stack_with_no_layer": 0.228}, "r2SCAN": {"vacuum_step_hafnia_less_silica_eV": -1.605, "slab_gap_eV": 1.511, "highest_filled_state_shares": {"Si": 0.0, "O": 0.95, "Hf": 0.04, "U": 0.0, "Be": 0.0}, "lowest_empty_state_shares": {"Si": 0.0, "O": 0.12, "Hf": 0.0, "U": 0.87, "Be": 0.0}, "threshold_shift_V": -0.089, "largest_force_left_eV_per_angstrom": 0.098, "dopants": {"Be": {"effective_coordination_number": 3.49, "oxygen_bond_angstrom": 1.602, "share_of_its_oxygens_on_Si": 0.0, "share_of_its_oxygens_on_Hf": 0.4}, "U": {"effective_coordination_number": 4.62, "oxygen_bond_angstrom": 2.03, "share_of_its_oxygens_on_Si": 0.45, "share_of_its_oxygens_on_Hf": 0.34}}, "Si_O_Si_bridges": 40, "oxygens_on_one_Si": 16, "O_O_bonds": 0}, "structure_from_the_learned_potentials": {"cell_angstrom": [10.5, 10.5, 30.0], "elements": "Si O O O O O Si O O O O O Si Si O Si O O O Si O O O Si O Si Si Si O O Si Si O Si Si Si O O O Si Si O Si O O Si O O O O O Si O Si O O O O Si O Si O Si O O O O O O O O O O O O O O O Hf Hf O O O O O Hf Hf Hf Hf O O O O O O O Hf O Hf Hf O Hf O Hf Hf O O O O O Hf O O O O O O Hf O O O Hf O O Hf Hf O Hf O O Hf O Hf Hf O Hf O O O O O O Hf Hf O U U O O U O O U O O O O O O O O Be O O Be O O O U U O O", "tags": "1101111100111111100001001000011101100010000010000010101010100010111001111112221212212121112122112122222122211121121221121211111222122122111222111111111111111111111111111111", "positions_angstrom": [[10.392, 2.692, 11.616], [4.096, 10.245, 11.665], [5.498, 1.942, 7.846], [5.988, 5.021, 19.844], [8.556, 4.067, 14.592], [3.608, 7.658, 10.111], [2.444, 6.773, 9.458], [9.591, 7.362, 16.71], [8.62, 5.064, 6.746], [3.021, 6.167, 8.052], [4.891, 9.755, 14.196], [4.393, 7.85, 16.193], [5.165, 7.621, 10.539], [5.646, 6.827, 15.889], [5.733, 6.109, 10.441], [8.312, 6.562, 17.46], [1.928, 5.631, 10.434], [2.45, 4.68, 5.843], [6.457, 4.384, 8.075], [3.416, 8.642, 6.307], [3.221, 0.674, 7.486], [8.125, 5.848, 9.385], [1.993, 8.897, 7.103], [6.089, 3.212, 7.024], [7.399, 4.269, 11.44], [8.752, 9.887, 7.368], [2.376, 6.126, 6.538], [6.188, 8.374, 7.858], [5.011, 3.895, 6.02], [3.972, 1.667, 9.985], [1.33, 5.286, 11.88], [4.558, 1.283, 11.48], [9.232, 0.253, 6.069], [7.577, 7.37, 13.472], [4.27, 9.151, 12.853], [0.744, 7.982, 7.63], [3.233, 3.182, 7.839], [9.786, 8.64, 7.541], [1.109, 7.655, 9.161], [7.53, 5.58, 7.862], [8.826, 3.444, 6.647], [0.48, 1.343, 7.686], [0.002, 1.269, 6.127], [3.533, 9.895, 5.277], [8.887, 6.65, 14.215], [3.462, 3.5, 6.239], [7.404, 2.807, 6.176], [4.726, 8.61, 7.24], [8.807, 0.345, 8.688], [3.287, 2.171, 5.333], [8.482, 6.855, 19.007], [3.953, 1.818, 8.388], [1.11, 2.077, 12.502], [2.821, 0.724, 5.88], [0.909, 6.604, 12.792], [9.991, 2.781, 5.72], [6.114, 1.629, 11.744], [9.069, 2.975, 8.189], [7.284, 5.73, 10.795], [6.768, 6.92, 7.44], [9.789, 1.638, 8.746], [0.836, 6.633, 6.7], [1.591, 7.695, 13.864], [7.237, 9.408, 7.194], [5.261, 8.089, 12.089], [10.405, 1.991, 10.175], [9.009, 2.212, 12.363], [3.229, 7.18, 5.626], [1.272, 0.677, 5.366], [7.856, 1.608, 14.763], [6.295, 6.898, 14.4], [6.035, 8.519, 9.472], [3.109, 4.589, 18.07], [9.178, 5.236, 21.152], [6.167, 9.854, 16.953], [10.137, 5.245, 24.674], [2.08, 5.251, 24.713], [7.648, 3.503, 22.905], [8.211, 2.926, 16.363], [0.932, 10.496, 24.294], [9.009, 9.929, 15.975], [10.175, 3.495, 22.717], [2.081, 8.745, 24.713], [4.558, 2.707, 18.75], [4.882, 5.257, 24.655], [10.017, 10.412, 20.558], [3.513, 8.75, 23.179], [9.913, 3.488, 20.507], [3.19, 3.532, 19.995], [6.149, 9.097, 19.872], [4.883, 1.756, 24.657], [1.336, 10.12, 20.145], [10.174, 6.997, 22.717], [4.923, 7.002, 22.696], [9.212, 1.686, 21.027], [2.031, 2.589, 16.405], [8.765, 5.253, 23.201], [2.579, 10.084, 15.739], [8.765, 1.753, 23.201], [0.933, 6.998, 24.296], [7.65, 7.005, 22.906], [6.173, 0.005, 24.289], [4.882, 8.754, 24.653], [2.484, 8.626, 19.479], [0.934, 3.497, 24.296], [2.394, 10.497, 22.895], [4.922, 3.5, 22.7], [9.202, 9.801, 18.772], [0.29, 1.032, 14.87], [3.567, 5.281, 21.013], [6.175, 3.504, 24.288], [5.862, 3.666, 13.974], [3.613, 1.766, 21.022], [7.322, 5.255, 24.718], [0.744, 0.444, 17.4], [2.397, 3.5, 22.898], [10.138, 8.753, 24.673], [4.353, 3.452, 16.807], [8.539, 3.612, 19.16], [2.084, 1.746, 24.713], [4.726, 5.536, 16.296], [6.175, 7.005, 24.285], [3.785, 10.103, 18.718], [1.806, 8.154, 17.531], [4.987, 6.582, 20.396], [7.244, 10.272, 18.598], [3.746, 8.71, 21.061], [3.514, 1.75, 23.181], [7.325, 1.756, 24.723], [7.646, 0.006, 22.907], [6.621, 3.103, 19.077], [7.322, 8.756, 24.719], [3.513, 5.252, 23.181], [4.769, 0.041, 20.465], [2.394, 7.0, 22.894], [8.764, 8.756, 23.2], [8.998, 8.787, 21.146], [3.515, 3.921, 14.936], [0.024, 4.315, 11.612], [4.921, 0.003, 22.7], [10.142, 1.747, 24.67], [10.173, 10.493, 22.714], [9.728, 7.034, 20.542], [2.9, 6.35, 17.018], [6.409, 1.166, 19.947], [0.155, 9.239, 16.834], [7.26, 2.961, 13.096], [1.011, 7.28, 19.938], [1.228, 3.368, 19.788], [10.146, 5.513, 15.244], [7.624, 1.575, 17.78], [7.875, 8.956, 13.574], [9.376, 10.434, 13.919], [8.662, 5.1, 16.87], [0.663, 4.107, 14.406], [1.917, 6.742, 15.152], [0.992, 5.188, 16.857], [2.488, 4.463, 12.602], [6.388, 3.669, 17.137], [3.819, 7.061, 18.855], [6.86, 7.052, 16.955], [1.038, 3.627, 17.0], [7.703, 6.809, 11.956], [2.837, 8.413, 13.159], [0.708, 1.672, 16.335], [10.167, 2.863, 16.794], [0.442, 8.708, 14.478], [3.797, 2.026, 12.722], [4.338, 10.09, 16.288], [2.373, 2.839, 13.91], [4.631, 1.579, 16.102], [9.953, 10.21, 12.225]]}, "structure_after_r2SCAN": {"cell_angstrom": [10.5, 10.5, 30.0], "elements": "Si O O O O O Si O O O O O Si Si O Si O O O Si O O O Si O Si Si Si O O Si Si O Si Si Si O O O Si Si O Si O O Si O O O O O Si O Si O O O O Si O Si O Si O O O O O O O O O O O O O O O Hf Hf O O O O O Hf Hf Hf Hf O O O O O O O Hf O Hf Hf O Hf O Hf Hf O O O O O Hf O O O O O O Hf O O O Hf O O Hf Hf O Hf O O Hf O Hf Hf O Hf O O O O O O Hf Hf O U U O O U O O U O O O O O O O O Be O O Be O O O U U O O", "tags": "1101111100111111100001001000011101100010000010000010101010100010111001111112221212212121112122112122222122211121121221121211111222122122111222111111111111111111111111111111", "positions_angstrom": [[10.508, 2.487, 11.615], [4.038, 10.183, 11.668], [5.498, 1.942, 7.846], [6.088, 4.517, 19.745], [8.691, 3.833, 14.444], [3.599, 7.561, 10.14], [2.418, 6.722, 9.456], [9.674, 7.082, 16.653], [8.62, 5.064, 6.746], [3.021, 6.167, 8.052], [4.806, 9.547, 14.156], [4.441, 7.6, 16.167], [5.168, 7.512, 10.505], [5.726, 6.618, 15.885], [5.733, 5.998, 10.429], [8.408, 6.272, 17.385], [1.896, 5.541, 10.395], [2.45, 4.68, 5.843], [6.457, 4.384, 8.075], [3.416, 8.642, 6.307], [3.221, 0.674, 7.486], [8.136, 5.793, 9.388], [1.993, 8.897, 7.103], [6.089, 3.212, 7.024], [7.411, 4.142, 11.433], [8.752, 9.887, 7.368], [2.376, 6.126, 6.538], [6.188, 8.374, 7.858], [5.011, 3.895, 6.02], [4.01, 1.619, 9.979], [1.357, 5.106, 11.831], [4.632, 1.167, 11.424], [9.232, 0.253, 6.069], [7.594, 7.21, 13.452], [4.22, 9.009, 12.772], [0.744, 7.982, 7.63], [3.233, 3.182, 7.839], [9.786, 8.64, 7.541], [1.107, 7.633, 9.165], [7.53, 5.58, 7.862], [8.826, 3.444, 6.647], [0.48, 1.343, 7.686], [0.002, 1.269, 6.127], [3.533, 9.895, 5.277], [8.896, 6.476, 14.179], [3.462, 3.5, 6.239], [7.404, 2.807, 6.176], [4.726, 8.61, 7.24], [8.807, 0.345, 8.688], [3.287, 2.171, 5.333], [8.613, 6.349, 18.942], [3.953, 1.818, 8.388], [1.272, 1.856, 12.409], [2.821, 0.724, 5.88], [0.883, 6.376, 12.779], [9.991, 2.781, 5.72], [6.218, 1.389, 11.663], [9.069, 2.975, 8.189], [7.284, 5.614, 10.773], [6.768, 6.92, 7.44], [9.789, 1.638, 8.746], [0.836, 6.633, 6.7], [1.608, 7.496, 13.785], [7.237, 9.408, 7.194], [5.274, 8.002, 12.047], [10.482, 1.892, 10.146], [9.148, 1.931, 12.346], [3.229, 7.18, 5.626], [1.272, 0.677, 5.366], [7.902, 1.388, 14.647], [6.325, 6.721, 14.375], [6.025, 8.452, 9.478], [3.113, 4.13, 17.849], [9.352, 4.602, 21.012], [6.173, 9.64, 16.746], [10.291, 4.603, 24.534], [2.234, 4.609, 24.573], [7.802, 2.861, 22.765], [8.315, 2.649, 16.3], [1.086, 9.853, 24.153], [9.128, 9.666, 15.898], [10.328, 2.853, 22.576], [2.235, 8.102, 24.573], [4.653, 2.26, 18.512], [5.035, 4.615, 24.514], [10.098, 9.8, 20.434], [3.666, 8.108, 23.038], [10.01, 2.858, 20.34], [3.263, 2.91, 19.812], [6.372, 8.713, 19.628], [5.037, 1.114, 24.516], [1.417, 9.642, 19.969], [10.328, 6.355, 22.577], [5.077, 6.36, 22.556], [9.286, 1.068, 20.872], [2.059, 2.307, 16.144], [8.919, 4.611, 23.061], [2.533, 9.719, 15.718], [8.918, 1.111, 23.06], [1.086, 6.356, 24.155], [7.804, 6.363, 22.765], [6.327, -0.637, 24.148], [5.036, 8.112, 24.512], [2.583, 8.153, 19.385], [1.087, 2.854, 24.155], [2.548, 9.855, 22.755], [5.076, 2.858, 22.56], [9.314, 9.336, 18.598], [0.312, 0.815, 14.722], [3.632, 4.634, 20.853], [6.328, 2.862, 24.148], [6.022, 3.468, 14.015], [3.76, 1.2, 20.847], [7.476, 4.612, 24.578], [0.735, 0.224, 17.259], [2.55, 2.858, 22.758], [10.291, 8.111, 24.532], [4.518, 3.161, 16.643], [8.651, 3.108, 18.984], [2.237, 1.104, 24.572], [4.883, 5.282, 16.281], [6.328, 6.362, 24.145], [3.898, 9.629, 18.629], [1.835, 7.803, 17.466], [4.974, 6.003, 20.298], [7.38, 9.897, 18.344], [3.94, 8.096, 20.909], [3.667, 1.107, 23.041], [7.478, 1.114, 24.583], [7.8, -0.636, 22.766], [6.709, 2.686, 18.968], [7.475, 8.114, 24.578], [3.666, 4.61, 23.04], [4.982, -0.511, 20.337], [2.547, 6.358, 22.753], [8.918, 8.113, 23.059], [9.142, 8.147, 21.003], [3.549, 3.848, 14.879], [0.072, 4.11, 11.617], [5.075, -0.639, 22.559], [10.295, 1.104, 24.529], [10.326, 9.851, 22.574], [9.914, 6.411, 20.435], [2.955, 5.994, 16.896], [6.513, 0.741, 19.742], [0.273, 8.967, 16.691], [7.338, 2.736, 13.01], [1.188, 6.742, 19.853], [1.308, 2.771, 19.579], [10.174, 5.243, 15.1], [7.75, 1.203, 17.566], [7.865, 8.798, 13.546], [9.416, 10.232, 13.756], [8.693, 4.825, 16.714], [0.739, 3.859, 14.287], [1.984, 6.569, 15.062], [1.042, 4.939, 16.719], [2.545, 4.305, 12.544], [6.508, 3.341, 17.045], [3.866, 6.556, 18.727], [6.968, 6.862, 16.926], [1.182, 3.38, 16.9], [7.713, 6.676, 11.935], [2.794, 8.242, 13.009], [0.728, 1.432, 16.163], [10.271, 2.646, 16.683], [0.448, 8.509, 14.372], [4.003, 2.04, 12.651], [4.32, 9.836, 16.223], [2.509, 2.662, 13.855], [4.535, 1.357, 15.768], [10.001, 9.844, 12.098]]}, "run_times": ["melt and quench of 2 cells with the learned potential PET-MAD, 64 runs (172 atoms): 2,895 to 4,950 s each on 4 vCPUs (AMD EPYC, Intel Xeon).", "r²SCAN relaxation, 128 runs (172 atoms): 465 to 4,455 s each on 16 vCPUs (AMD EPYC, Intel Xeon).", "HSE06 single point, 4 runs (172 atoms): 569 to 924 s each on 16 vCPUs (AMD EPYC)."]}